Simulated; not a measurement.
{"formula": "Fe4Ir2InSi", "space_group": "P-4m2", "property": "magnetic ground state among collinear orders", "method": {"name": "r²SCAN", "program": "dft", "known_error": "On metals of V to Ni other than oxides and halides in our tests, it told rightly whether a magnet has a net moment or is an antiferromagnet in 82 of 96, made strong magnets' net moments 14% too large on average, and gave moments to 13 of 22 that have no magnetic order. Its competing phases and elements may have used any of our builds. Put on one zero, their energies agreed within 0.13 meV per atom in nine of ten, but about one magnetic run in fifty ended in another state."}, "notes": ["The moments are spins alone, and a site's is that within a sphere whose radius is about 0.4 of its atom's shortest bond.", "A label such as Fe1 counts that element's sites, in the structure's order.", "The values with spin–orbit coupling rest on a further run, with no atom moved and the spins started along c. All the others leave it out.", "Moments that are too large can reverse the polarisation's sign, as they do in iron.", "r²SCAN puts the magnetic metals Cr, Fe and Co too low in energy beside many of their compounds, so one that has been made can seem unstable, most of all where that element is among its competing phases.", "In our tests r²SCAN made most magnetic metals' net moments too large, a few by over half. A weak moment can be several times too large, and even a large one may not be real."], "caution": "Some of these results are doubtful; see the notes after them.", "values": {"magnetic_order": "ferromagnetic", "kind_of_order_is_decided_in_this_method": true, "net_moment_μB_per_formula_unit": 11.44, "magnetisation_T": 1.24, "site_moments_μB": {"Fe1": 3.11, "Fe2": 2.93, "Fe3": 2.57, "Ir": 0.38, "In": -0.04, "Si": -0.05}, "spin_polarisation_at_fermi_level_percent": -29, "with_spin_orbit": {"sizes_of_spin_moments_μB": {"Fe": {"from": 2.58, "to": 3.11}, "Ir": 0.37}, "net_spin_moment_μB_per_formula_unit": 11.46}, "without_it_on_the_same_k_points": {"sizes_of_spin_moments_μB": {"Fe": {"from": 2.58, "to": 3.12}, "Ir": 0.38}, "net_spin_moment_μB_per_formula_unit": 11.48}, "list_of_orders": [{"order": "parallel spins", "energy_meV_per_magnetic_atom": 0}, {"order": "spins opposed in half of the Fe2–Fe3 pairs at 2.53 Å and all of the Fe1–Fe3 pairs at 5.05 Å", "energy_meV_per_magnetic_atom": 101}, {"order": "spins opposed in 1/4 of the Fe2–Fe3 pairs at 2.53 Å and 1/4 of the Fe1–Fe3 pairs at 5.05 Å", "energy_meV_per_magnetic_atom": 104}, {"order": "spins opposed in all of the Fe2–Fe3 pairs at 2.53 Å and none of the Fe1–Fe3 pairs at 5.05 Å", "energy_meV_per_magnetic_atom": 174}]}, "structure": {"cell": {"a": 4.136, "c": 6.296}, "sites": [["Fe", "1a", 0, 0, 0], ["Fe", "1c", 0.5, 0.5, 0.5], ["Fe", "2g", 0, 0.5, 0.2684], ["Ir", "2g", 0, 0.5, 0.7212], ["In", "1b", 0.5, 0.5, 0], ["Si", "1d", 0, 0, 0.5]], "relaxed_in": "r²SCAN", "starting_structure": "a calculated one from the Open Quantum Materials Database"}, "ground_state": {"method": "r²SCAN", "program": "dft", "energy_above_hull_meV_per_atom": 106}, "notes_on_the_results": {"notes": ["By their coarse meshes of k-points, the list's energies can be several meV off.", "The polarisation is averaged over about 0.1 eV, and is negative since it favours the minority spin.", "This is the lowest state found from 14 collinear starts. The list's distances and energies, per Fe, are from rougher runs with fewer k-points, on the structure relaxed from parallel spins. With the two compared states relaxed and with the full k-points, the best other state of short period (spins opposed in 1/4 of the Fe2–Fe3 pairs at 2.53 Å and 3/4 of Fe1–Fe3 at 5.05 Å) lies 123 meV per Fe higher. An order that turns over less often, as with two layers up and two down, or unevenly, as with one spin in four, lies closer to parallel spins, at +82 meV per Fe with the full k-points, but isn't counted as the best other state. At least one more order whose period is longer than the shortest in its direction lies closer too, and isn't counted either. The list leaves out further states, from +140 up."]}}